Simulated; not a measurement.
{"series": "Exchange of acac in M(acac)2 with HF, in the gas", "what_changes": "the central atom, M", "about": "These values are gathered from the members' own records, and the series may have further members that aren't given here. A pair of members is compared in the methods that have both. The methods disagree on it if two put it in opposite orders, each by more than any stated margin, and it's otherwise too close to tell if one is within that margin. Signs are counted likewise. A percentage is null where the mean size is within the margin. Agreement between methods doesn't show that they're right.", "quantities": [{"quantity": "the reaction's enthalpy at 298 K, in kJ/mol", "methods_and_checks": ["Single points, in Gaussian bases, on PBE0-D3(BJ) structures, with shared vibrational and spin–orbit terms. CCSD(T) is in a triple-zeta basis, with MP2's correction to quadruple zeta. A member may never have been made. The check that follows covers only the members that are marked as within it. On 30 measured exchange enthalpies (nearly all the mean, per ligand, of replacing all of a centre's halides, methyls or hydrides with HF or water), ωB97M-V is off by a mean of 5 kJ/mol (11%), and passes the marks that were set beforehand."], "members": [{"member": "Co(acac)2", "ωB97M-V": 79.8, "PBE0-D3(BJ)": 77.6, "r²SCAN-D4": 73.8, "ωB97M(2)": 87.0}, {"member": "Ni(acac)2", "note": "ωB97M-V's reaction energy is 28 kJ/mol below CCSD(T)'s 103 (both electronic), so the main value is unsure. In ωB97M-V, Ni(acac)2 is a mixture of spins (⟨S²⟩ is 0.19, against 0.00 for a pure singlet), and its energy isn't corrected for that. In ωB97M-V the triplet of Ni(acac)2 is only 4 kJ/mol higher, which is too little to be sure of its spin. Its own record has more doubts. ", "ωB97M-V": 75.1, "PBE0-D3(BJ)": 69.2, "r²SCAN-D4": 95.8, "ωB97M(2)": 122.2, "CCSD(T)": 102.8}, {"member": "Pd(acac)2", "ωB97M-V": 151.0, "PBE0-D3(BJ)": 151.2, "r²SCAN-D4": 157.2, "ωB97M(2)": 168.5, "CCSD(T)": 175.9}, {"member": "Pt(acac)2", "ωB97M-V": 190.7, "PBE0-D3(BJ)": 191.9, "r²SCAN-D4": 192.8, "ωB97M(2)": 209.0, "CCSD(T)": 212.4}, {"member": "Cu(acac)2", "ωB97M-V": 71.6, "PBE0-D3(BJ)": 68.3, "r²SCAN-D4": 72.8, "ωB97M(2)": 81.3}, {"member": "Zn(acac)2", "ωB97M-V": 58.2, "PBE0-D3(BJ)": 55.5, "r²SCAN-D4": 56.8, "ωB97M(2)": 63.8, "CCSD(T)": 75.2}], "agreement": {"margin": 4.0, "all methods": {"on_each_member's_sign": {"agree": 6, "disagree": 0}, "on_each_pair's_order": {"agree": 12, "disagree": 1, "too_close_to_tell": 2}}, "PBE0-D3(BJ) against ωB97M-V": {"on_each_member's_sign": {"agree": 6, "disagree": 0}, "on_each_pair's_order": {"agree": 14, "disagree": 0, "too_close_to_tell": 1}, "mean_difference": -2.12, "mean_absolute_difference_as_percent_of_the_mean_size": 2.5, "mean_absolute_difference_in_changes_between_members_as_percent_of_their_mean_size": 5.1}, "r²SCAN-D4 against ωB97M-V": {"on_each_member's_sign": {"agree": 6, "disagree": 0}, "on_each_pair's_order": {"agree": 12, "disagree": 1, "too_close_to_tell": 2}, "mean_difference": 3.8, "mean_absolute_difference_as_percent_of_the_mean_size": 6.0, "mean_absolute_difference_in_changes_between_members_as_percent_of_their_mean_size": 17.4}, "ωB97M(2) against ωB97M-V": {"on_each_member's_sign": {"agree": 6, "disagree": 0}, "on_each_pair's_order": {"agree": 13, "disagree": 1, "too_close_to_tell": 1}, "mean_difference": 17.6, "mean_absolute_difference_as_percent_of_the_mean_size": 16.8, "mean_absolute_difference_in_changes_between_members_as_percent_of_their_mean_size": 27.5}, "CCSD(T) against ωB97M-V": {"on_each_member's_sign": {"agree": 4, "disagree": 0}, "on_each_pair's_order": {"agree": 6, "disagree": 0}, "mean_difference": 22.8, "mean_absolute_difference_as_percent_of_the_mean_size": 19.2, "mean_absolute_difference_in_changes_between_members_as_percent_of_their_mean_size": 7.5}}}, {"quantity": "the saddle point's enthalpy over the separate reactants at 298 K, in kJ/mol", "methods_and_checks": ["Single points, in Gaussian bases, on PBE0-D3(BJ) structures, with shared vibrational and spin–orbit terms. CCSD(T) is in a triple-zeta basis, with MP2's correction to quadruple zeta. A member may never have been made. The check that follows covers only the members that are marked as within it. A check on 9 measured activation energies (of β-hydride elimination from alkyls of B, Al and Ga, and of the decay of SiH4, Si2H6 and GeH4) missed its marks, as only 5 gave a saddle in PBE0. With ωB97M-V added for such saddles, 9 of the same cases give one, and ωB97M-V is off by a mean of 10 kJ/mol (6.3%), and most on Si2H6, whose saddle lies under its products. Its changes between like molecules are 83% off, and too few are clear for a verdict. Any complex of the two reactants isn't calculated here. Where a Lewis acid meets a base such as NH3 or H2O, the barrier from their complex can be higher by 100 kJ/mol or more."], "members": [{"member": "Co(acac)2", "note": "In enthalpy the saddle lies below the separate products, so parting those takes more than this barrier.", "ωB97M-V": 3.1, "PBE0-D3(BJ)": 3.0, "r²SCAN-D4": -1.1, "ωB97M(2)": 11.1}, {"member": "Ni(acac)2", "note": "The saddle is a singlet, and leads to products of that spin or to their complex. Reaching the triplet product needs a change of spin, and a saddle in that spin may lie lower. In enthalpy the saddle lies below the separate products, so parting those takes more than this barrier. ωB97M-V's reaction energy is 28 kJ/mol below CCSD(T)'s 103 (both electronic), so the main value is unsure. In ωB97M-V, Ni(acac)2 is a mixture of spins (⟨S²⟩ is 0.19, against 0.00 for a pure singlet), and its energy isn't corrected for that. In ωB97M-V the triplet of Ni(acac)2 is only 4 kJ/mol higher, which is too little to be sure of its spin. In ωB97M-V, the saddle is a mixture of spins (⟨S²⟩ is 0.67, against 0.00 for a pure singlet), and its energy isn't corrected for that. Its own record has more doubts. ", "ωB97M-V": 32.4, "PBE0-D3(BJ)": 28.9, "r²SCAN-D4": 39.2, "ωB97M(2)": 62.9, "CCSD(T)": 61.6}, {"member": "Pd(acac)2", "note": "In enthalpy the saddle lies below the separate products, so parting those takes more than this barrier.", "ωB97M-V": 61.8, "PBE0-D3(BJ)": 62.8, "r²SCAN-D4": 56.9, "ωB97M(2)": 71.7, "CCSD(T)": 74.3}, {"member": "Pt(acac)2", "note": "In enthalpy the saddle lies below the separate products, so parting those takes more than this barrier. ", "ωB97M-V": 99.4, "PBE0-D3(BJ)": 102.9, "r²SCAN-D4": 95.8, "ωB97M(2)": 109.0, "CCSD(T)": 115.9}, {"member": "Cu(acac)2", "note": "In enthalpy the saddle lies below the separate products, so parting those takes more than this barrier.", "ωB97M-V": 12.3, "PBE0-D3(BJ)": 11.2, "r²SCAN-D4": 6.9, "ωB97M(2)": 19.6}, {"member": "Zn(acac)2", "note": "In enthalpy the saddle lies below the separate products, so parting those takes more than this barrier.", "ωB97M-V": 5.2, "PBE0-D3(BJ)": 3.2, "r²SCAN-D4": -3.8, "ωB97M(2)": 11.6, "CCSD(T)": 11.0}], "agreement": {"margin": 4.0, "all methods": {"on_each_member's_sign": {"agree": 4, "disagree": 0, "too_close_to_tell": 2}, "on_each_pair's_order": {"agree": 14, "disagree": 0, "too_close_to_tell": 1}}, "PBE0-D3(BJ) against ωB97M-V": {"on_each_member's_sign": {"agree": 4, "disagree": 0, "too_close_to_tell": 2}, "on_each_pair's_order": {"agree": 14, "disagree": 0, "too_close_to_tell": 1}, "mean_difference": -0.367, "mean_absolute_difference_as_percent_of_the_mean_size": 5.2, "mean_absolute_difference_in_changes_between_members_as_percent_of_their_mean_size": 6.7}, "r²SCAN-D4 against ωB97M-V": {"on_each_member's_sign": {"agree": 4, "disagree": 0, "too_close_to_tell": 2}, "on_each_pair's_order": {"agree": 14, "disagree": 0, "too_close_to_tell": 1}, "mean_difference": -3.38, "mean_absolute_difference_as_percent_of_the_mean_size": 15.8, "mean_absolute_difference_in_changes_between_members_as_percent_of_their_mean_size": 12.7}, "ωB97M(2) against ωB97M-V": {"on_each_member's_sign": {"agree": 5, "disagree": 0, "too_close_to_tell": 1}, "on_each_pair's_order": {"agree": 14, "disagree": 0, "too_close_to_tell": 1}, "mean_difference": 12.0, "mean_absolute_difference_as_percent_of_the_mean_size": 33.5, "mean_absolute_difference_in_changes_between_members_as_percent_of_their_mean_size": 19.3}, "CCSD(T) against ωB97M-V": {"on_each_member's_sign": {"agree": 4, "disagree": 0}, "on_each_pair's_order": {"agree": 6, "disagree": 0}, "mean_difference": 16.0, "mean_absolute_difference_as_percent_of_the_mean_size": 32.2, "mean_absolute_difference_in_changes_between_members_as_percent_of_their_mean_size": 23.8}}}]}